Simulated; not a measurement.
{"property": "adsorption energy beyond DFT", "adsorbate": "SiH4", "adsorbate_name": "silane", "adsorbate_formula": "H4Si", "surface": "bare Al(111)", "series": ["Adsorption of the hydrides of Si, P, S and Cl on bare Al(111), changing the element", "Adsorption of the chlorosilanes on bare Al(111), changing the number of Cl", "Adsorption of the methylsilanes on bare Al(111), changing the number of methyl groups", "Adsorption of the dimethylaminosilanes on bare Al(111), changing the number of amino groups", "Adsorption of the compounds SiX4 on bare Al(111), changing the ligands", "Adsorption of the compounds MH4 on bare Al(111), changing the central atom M", "Adsorption of SiH4 on the close-packed faces of bare metals, changing the metal"], "definition": "The energy of the slab with one adsorbate, less those of the relaxed clean slab and the free adsorbate, so that a negative one means binding. It has no zero-point, thermal or spin–orbit term.", "slab": "The slab was cut from the bulk crystal, with 4 atomic layers. The lowest 2 are held at the bulk's places. Its cell has 64 Al, and one adsorbate on one side, which is 0.91 per nm².", "structures": "A value beyond DFT is from single points on r²SCAN+rVV10's lattice and structures, and not at its own minimum. The structure with the adsorbate is the lowest found in which it stays whole, from poses that learned potentials proposed. No atom of it is within bonding distance of the surface, and it has no ordinary hydrogen bond.", "methods": {"RPA": "Exact exchange and the RPA's correlation on PBEsol's orbitals, with PAW, cutoffs of 570 eV for the orbitals and 200 eV for the response, and the DFT code's own corrections for that cutoff and for the mesh. It takes the whole slab, without spin, in a cell 26 Å high, with a shifted 2×2 mesh, and the free adsorbate in a box. The slab has Fermi–Dirac smearing of 0.1 eV.", "the functionals": "Plane-wave PAW DFT, with a dipole correction and Gaussian smearing of 0.2 eV, extrapolated to none. r²SCAN+rVV10 relaxed the slabs at a cutoff of 570 eV with a shifted 2×2 mesh, and their energies are single points with a Γ-centred 3×3 mesh. rev-vdW-DF2 and vdW-DF2 each relaxed the lowest structure and its references again, with no search of its own (so a looser form may be lower in it) and with the slab scaled to its own lattice, at 510 eV (570 for vdW-DF2). The free adsorbate is in a box, at Γ with 0.01 eV of smearing. The DFT code's cutoffs are the middle of a smooth edge, and its single points have its search for lower electronic states. The slab's runs have no spin."}, "known_errors": {"beyond DFT": "This sort of face and adsorbate is unchecked against measurements. Against 16 measured energies of NH₃ and small organic molecules on Cu, Ag, Au and Pt, RPA erred by 0.12 eV (18%) on average, and missed our marks for changes between like cases; r²SCAN+rVV10 erred by 0.22 eV (31%) in the same cases. In tests of convergence alone, a finer mesh or a higher response cutoff moved the RPA by 0.01 eV (1%) on average.", "the functionals": "Against 16 measured energies of NH₃ and small organic molecules on Cu, Ag, Au and Pt, r²SCAN+rVV10 failed our check. It missed them by 0.22 eV on average (31% of their mean), always binding too strongly, and changes between like cases by 0.22 eV (42%). The other methods' errors in the energies were 11% in rev-vdW-DF2, 34% in vdW-DF2 and 55% in RPBE (4 cases). None of those adsorbates had Si. Against the RPA on its own structures, on Cu, Ru, Mo and TiN, r²SCAN+rVV10 bound molecules more strongly by 0.42 eV on average (44%, in 38 cases), and atoms and radicals by 0.45 eV (12%, in 17). rev-vdW-DF2 did so by 21% and 13%. In 70 random cases, two searches that were at least as thorough as this one differed by over 0.05 eV in five (by up to 1.2 eV, or about 50%), and in a sixth only one of them found a minimum with the molecule whole. So a lower structure is missed in a few per cent or more. In 25 cases, 1.3 to 2 times the area moved the energy by 0.02 eV on average (1%), and 0.19 at most. On ten metallic faces two more held layers moved CO's and O's energies by 0.06 eV on average (2%), and by 0.13 at most."}, "adsorption_energy_eV": {"RPA": -0.11, "r²SCAN+rVV10": -0.19, "rev-vdW-DF2": -0.2, "vdW-DF2": -0.19}, "agreement": "All the methods agree on the sign.", "structure": {"about": "In Å, from the slab's nearest atom, with z along the outward normal.", "cell_ang": [[11.281, 0.0, 0.0], [-5.641, 9.77, 0.0], [0.0, 0.0, 24.0]], "adsorbate": ["Si 1.43 -0.83 3.77", "H 2.65 -0.15 3.27", "H 1.43 -0.83 5.25", "H 1.40 -2.23 3.27", "H 0.23 -0.11 3.27"], "nearest_atoms_of_the_slab": ["Al 0.00 0.00 0.00", "Al 1.41 -2.44 0.00", "Al 2.82 0.00 0.00", "Al 4.23 -2.44 0.02", "Al 1.41 2.44 0.01", "Al -1.41 -2.44 0.01", "Al 5.64 0.00 0.02", "Al 2.82 -4.89 0.02", "Al 0.00 -4.89 0.01", "Al -1.41 2.44 0.02"]}, "run_times": ["the RPA on PBEsol's orbitals, in the DFT code, 2 runs (64 to 69 atoms): 162 to 176 s each on one H200.", "the RPA on PBEsol's orbitals, for the free adsorbate, in the DFT code (5 atoms): 13 s on one H200."]}